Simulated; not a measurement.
{"material": "amorphous SiO₂/largely crystalline HfO₂ with an oxide layer of Po, at 10.9×10¹⁴ cations/cm²", "family": "thinner and thicker dipole layers between amorphous silica and largely crystalline hafnia", "design": {"dopant": "Po", "codopant": null, "share": 50, "cations": 12}, "added_cations_1e14_per_cm2": {"Po": 10.88}, "method": "Learned potentials made this structure. NEP89 quenched the two films, and PET-MAD relaxed them, and then, with every mass set to 25 u, melted the middle of the stack at 5000 K, held it at 3200 K for 4.5 ps, cooled it to 1400 K in 9 ps and then to 100 K, and relaxed it. r²SCAN at 500 eV (PAW, Γ point, dipole correction) then relaxed it for up to 12 steps, towards 0.12 eV/Å. Atoms tagged 0 stayed where the potentials put them, and those tagged 2 moved as one body. The undoped stacks' and crystalline oxides' values were calculated beforehand in the DFT code, with the same PAW files. A threshold shift is the vacuum step of a blank, which is the same stack with a layer of HfO₂, less this stack's. The blank's layer has as many cations as this one. What HSE06 adds to the blank is taken from a blank with eight. No cell was tested for whether bonds still join the silica to the hafnia.", "check_against_measurements": "At this dose the method failed its check. With La, Al and Y, mean shifts from the blank were 0.37 V off, where predicting no shift gives 0.29, though the three came out in the measured order. From the stack with no layer, which wasn't the check's zero, they were 0.20 V off. The measured values were interpolated or scaled from other doses, and the other elements and quantities are unchecked at this one. No measured shift was compared for Po.", "limits": "There is no silicon channel, gate metal or fixed charge, and the layer was put at the interface by hand. The potentials have no explicit long-range electrostatics. PET-MAD's energies favour large dipoles more than r²SCAN's do, so it probably exaggerates differences between layers. The slab's free faces can set its gap. The melt's height is fixed by an assumed volume for each oxide, which the added thickness mostly repeats.", "note": "This is one small glass. Its step scatters from glass to glass by 0.6 to 1.2 V, depending on the layer, so only the mean of many is a prediction. A state's shares are as the DFT code divides it among the atoms, and another division would give other shares.", "zero_of_the_shifts": "The blank only adds HfO₂ to HfO₂, which should shift nothing, yet its vacuum step lies 0.41 ± 0.05 V from that of the stack with no layer, for an unknown cause. So the zero of these shifts is unsure by about that much, and those from the blank were mostly more negative than the measured ones.", "threshold_shift_of_all_cells_V": {"mean": -0.994, "standard_error": 0.062, "cells": 125, "mean_from_the_stack_with_no_layer": -0.578}, "r2SCAN": {"vacuum_step_hafnia_less_silica_eV": -0.588, "slab_gap_eV": 1.8, "highest_filled_state_shares": {"O": 0.42, "Si": 0.01, "Hf": 0.01, "Po": 0.56}, "lowest_empty_state_shares": {"O": 0.48, "Si": 0.02, "Hf": 0.0, "Po": 0.49}, "threshold_shift_V": -1.155, "largest_force_left_eV_per_angstrom": 0.635, "dopants": {"Po": {"effective_coordination_number": 4.32, "oxygen_bond_angstrom": 2.152, "share_of_its_oxygens_on_Si": 0.23, "share_of_its_oxygens_on_Hf": 0.51}}, "Si_O_Si_bridges": 44, "oxygens_on_one_Si": 8, "O_O_bonds": 1}, "structure_from_the_learned_potentials": {"cell_angstrom": [10.5, 10.5, 31.0], "elements": "O O O O Si O O Si Si Si O O Si O O O O Si Si O O O O O Si Si O Si O O O O O Si Si Si O Si Si Si Si O O O O O O Si O O O O O O O O O O Si Si Si O O Si O O Si O O O Si O O O O O Hf O O Hf O O O O Hf O O O O O O O Hf O Hf O Hf O O Hf O O Hf Hf Hf Hf O Hf Hf O O Hf O O Hf O O O O O O Hf Hf O Hf O O O O O Hf Hf Hf O O Hf O Hf O O Hf O O O O O Po O Po O O Po Po O O O Po Po O O O Po Po O O O O O O O Po O O Po Po O O Po O O", "tags": "101101000001100010010001011001010111111110001101100101011110111010010001211112222122122111112211122211121112211212122121211121121212222212211222111111111111111111111111111111111111", "positions_angstrom": [[2.224, 6.237, 10.469], [8.428, 9.501, 7.485], [1.24, 2.569, 9.675], [0.666, 6.214, 12.97], [6.46, 1.243, 6.008], [8.986, 4.712, 12.593], [7.334, 5.438, 5.725], [0.918, 10.482, 6.523], [5.293, 10.36, 8.253], [8.407, 6.592, 6.184], [3.147, 2.494, 6.092], [2.835, 2.017, 19.568], [7.348, 8.091, 11.393], [2.041, 4.934, 6.062], [6.105, 4.55, 7.975], [6.341, 0.931, 7.601], [5.12, 10.356, 9.851], [0.314, 2.493, 8.335], [7.405, 8.448, 8.18], [1.638, 9.946, 10.392], [0.814, 1.424, 7.245], [8.409, 8.034, 5.353], [5.873, 8.886, 7.792], [4.677, 5.274, 10.152], [0.693, 5.272, 6.929], [4.69, 9.236, 10.942], [10.302, 0.156, 17.304], [3.574, 0.929, 6.137], [9.287, 2.164, 8.728], [5.247, 2.718, 9.732], [3.861, 0.274, 7.612], [3.646, 9.866, 11.989], [2.281, 0.068, 5.625], [0.522, 9.41, 9.333], [7.988, 9.215, 14.171], [10.498, 5.104, 12.063], [7.351, 6.464, 11.462], [0.833, 6.451, 9.703], [9.054, 1.206, 10.02], [7.495, 4.946, 11.96], [2.098, 10.325, 11.924], [7.872, 6.982, 7.676], [10.147, 10.115, 5.574], [5.003, 0.852, 5.338], [5.93, 8.725, 11.819], [0.178, 7.914, 9.792], [0.218, 3.897, 7.594], [6.471, 2.4, 10.776], [2.014, 1.474, 11.976], [9.927, 5.966, 6.158], [1.153, 6.205, 8.157], [4.143, 7.933, 10.13], [7.592, 0.254, 5.348], [1.344, 9.728, 13.208], [3.555, 4.084, 8.102], [7.484, 1.21, 10.361], [3.98, 6.468, 12.373], [7.28, 3.829, 10.815], [0.89, 2.39, 11.257], [6.264, 4.364, 6.343], [3.775, 6.489, 10.778], [9.698, 10.286, 9.656], [10.306, 5.451, 10.475], [4.898, 4.13, 9.016], [9.883, 1.776, 11.318], [6.743, 2.852, 5.894], [3.355, 4.049, 6.476], [0.932, 3.747, 12.142], [0.94, 9.397, 7.727], [4.732, 4.597, 5.788], [8.635, 9.6, 5.876], [7.589, 8.47, 9.822], [4.568, 9.441, 23.846], [6.048, 5.841, 20.081], [4.731, 7.564, 18.276], [6.069, 7.734, 21.864], [1.249, 0.688, 18.765], [7.337, 0.695, 25.606], [2.039, 9.439, 23.64], [0.797, 2.441, 25.228], [7.336, 7.697, 25.618], [5.569, 2.923, 20.282], [7.336, 4.19, 25.612], [4.893, 4.195, 25.654], [8.77, 0.982, 18.369], [4.893, 7.689, 25.657], [4.572, 2.443, 23.841], [8.625, 7.926, 21.822], [6.61, 6.395, 17.2], [8.039, 4.168, 21.732], [3.008, 4.126, 21.986], [8.748, 9.854, 19.82], [6.042, 2.442, 25.235], [9.815, 9.441, 23.849], [4.671, 7.579, 20.379], [2.469, 3.792, 17.274], [9.52, 4.028, 19.973], [4.895, 0.694, 25.657], [7.288, 5.95, 23.657], [6.04, 9.441, 25.238], [10.437, 6.017, 17.847], [3.25, 7.588, 21.998], [2.015, 9.339, 21.323], [0.791, 5.942, 25.231], [2.148, 2.271, 21.539], [7.178, 2.24, 21.564], [8.368, 0.677, 22.112], [3.454, 7.692, 24.126], [6.036, 5.942, 25.238], [0.142, 4.446, 21.959], [9.007, 6.091, 20.178], [8.701, 7.693, 24.139], [3.204, 6.12, 19.942], [7.286, 9.443, 23.653], [7.44, 6.175, 21.487], [4.571, 5.944, 23.838], [10.149, 4.195, 25.659], [7.296, 10.346, 17.376], [2.09, 7.695, 25.604], [5.964, 0.592, 21.296], [9.817, 5.945, 23.845], [1.918, 5.832, 21.514], [9.764, 8.061, 19.875], [3.239, 0.665, 22.051], [3.457, 4.193, 24.123], [0.933, 9.161, 19.308], [10.331, 3.23, 15.544], [2.043, 2.444, 23.64], [4.04, 2.455, 14.46], [2.09, 4.189, 25.597], [7.289, 9.508, 21.462], [3.458, 0.692, 24.123], [8.704, 4.194, 24.138], [10.15, 0.693, 25.657], [9.819, 2.445, 23.845], [0.795, 9.439, 25.23], [5.085, 9.612, 16.821], [8.707, 0.693, 24.135], [2.09, 0.69, 25.594], [8.741, 7.956, 17.913], [6.621, 8.407, 17.781], [2.041, 5.948, 23.644], [10.148, 7.69, 25.662], [7.292, 2.448, 23.651], [9.431, 9.644, 14.769], [1.237, 8.525, 15.792], [6.062, 4.379, 18.414], [8.266, 2.195, 19.923], [6.271, 6.081, 15.229], [8.261, 8.651, 12.639], [3.462, 5.007, 14.376], [6.097, 0.932, 16.033], [8.381, 3.404, 15.079], [8.027, 1.983, 16.553], [0.776, 7.584, 21.246], [10.423, 2.238, 18.76], [0.738, 10.408, 15.294], [9.706, 7.092, 16.257], [1.071, 4.821, 19.734], [6.379, 4.076, 15.94], [1.368, 5.728, 15.565], [3.272, 8.665, 17.199], [2.016, 5.645, 18.139], [6.402, 4.633, 13.168], [5.534, 2.116, 17.83], [8.425, 5.536, 15.302], [6.372, 8.824, 19.679], [6.952, 10.435, 14.305], [0.206, 3.078, 21.417], [5.84, 2.068, 12.224], [4.75, 1.136, 19.534], [2.495, 0.269, 17.171], [1.031, 0.618, 20.861], [2.526, 6.891, 14.004], [1.938, 3.708, 15.297], [3.52, 9.29, 20.019], [7.518, 8.032, 15.253], [4.47, 3.536, 12.878], [3.954, 7.449, 15.589], [8.004, 4.246, 18.502]]}, "structure_after_r2SCAN": {"cell_angstrom": [10.5, 10.5, 31.0], "elements": "O O O O Si O O Si Si Si O O Si O O O O Si Si O O O O O Si Si O Si O O O O O Si Si Si O Si Si Si Si O O O O O O Si O O O O O O O O O O Si Si Si O O Si O O Si O O O Si O O O O O Hf O O Hf O O O O Hf O O O O O O O Hf O Hf O Hf O O Hf O O Hf Hf Hf Hf O Hf Hf O O Hf O O Hf O O O O O O Hf Hf O Hf O O O O O Hf Hf Hf O O Hf O Hf O O Hf O O O O O Po O Po O O Po Po O O O Po Po O O O Po Po O O O O O O O Po O O Po Po O O Po O O", "tags": "101101000001100010010001011001010111111110001101100101011110111010010001211112222122122111112211122211121112211212122121211121121212222212211222111111111111111111111111111111111111", "positions_angstrom": [[2.269, 6.226, 10.468], [8.428, 9.501, 7.485], [1.25, 2.544, 9.66], [0.605, 6.178, 13.082], [6.46, 1.243, 6.008], [8.997, 4.619, 12.451], [7.334, 5.438, 5.725], [0.918, 10.482, 6.523], [5.293, 10.36, 8.253], [8.407, 6.592, 6.184], [3.147, 2.494, 6.092], [3.078, 1.877, 19.255], [7.377, 8.039, 11.356], [2.041, 4.934, 6.062], [6.105, 4.55, 7.975], [6.341, 0.931, 7.601], [5.151, 10.351, 9.849], [0.314, 2.493, 8.335], [7.405, 8.448, 8.18], [1.721, 10.006, 10.309], [0.814, 1.424, 7.245], [8.409, 8.034, 5.353], [5.873, 8.886, 7.792], [4.71, 5.265, 10.141], [0.693, 5.272, 6.929], [4.739, 9.235, 10.951], [10.483, 0.012, 17.115], [3.574, 0.929, 6.137], [9.287, 2.164, 8.728], [5.208, 2.686, 9.682], [3.861, 0.274, 7.612], [3.701, 9.901, 11.974], [2.281, 0.068, 5.625], [0.557, 9.433, 9.331], [8.086, 9.009, 14.159], [10.519, 5.125, 12.073], [7.34, 6.415, 11.333], [0.877, 6.47, 9.71], [9.054, 1.206, 10.021], [7.529, 4.9, 11.81], [2.144, 10.324, 11.861], [7.872, 6.982, 7.676], [10.147, 10.115, 5.574], [5.003, 0.852, 5.338], [5.984, 8.717, 11.817], [0.256, 7.942, 9.82], [0.218, 3.897, 7.594], [6.436, 2.373, 10.724], [2.014, 1.473, 11.975], [9.927, 5.966, 6.158], [1.153, 6.205, 8.157], [4.177, 7.928, 10.161], [7.592, 0.254, 5.348], [1.364, 9.66, 13.076], [3.555, 4.084, 8.102], [7.482, 1.188, 10.35], [4.075, 6.371, 12.358], [7.266, 3.787, 10.682], [0.896, 2.397, 11.242], [6.264, 4.364, 6.343], [3.819, 6.47, 10.787], [9.729, 10.293, 9.667], [10.333, 5.512, 10.485], [4.898, 4.13, 9.016], [9.886, 1.785, 11.317], [6.743, 2.852, 5.894], [3.355, 4.049, 6.476], [0.968, 3.777, 12.058], [0.94, 9.397, 7.727], [4.732, 4.597, 5.788], [8.635, 9.6, 5.876], [7.613, 8.481, 9.806], [4.92, 9.256, 23.527], [6.366, 5.606, 19.806], [4.976, 7.314, 17.972], [6.41, 7.504, 21.565], [1.476, 0.656, 18.528], [7.688, 0.51, 25.287], [2.391, 9.254, 23.321], [1.148, 2.256, 24.909], [7.688, 7.512, 25.299], [5.734, 2.675, 20.22], [7.688, 4.005, 25.293], [5.245, 4.01, 25.336], [8.922, 0.772, 18.134], [5.245, 7.504, 25.338], [4.924, 2.258, 23.522], [8.982, 7.695, 21.525], [6.842, 6.063, 17.03], [8.359, 3.96, 21.431], [3.336, 3.972, 21.667], [9.066, 9.642, 19.505], [6.393, 2.257, 24.916], [10.167, 9.256, 23.53], [5.0, 7.32, 20.085], [2.248, 3.239, 16.978], [9.788, 3.786, 19.725], [5.246, 0.509, 25.338], [7.64, 5.765, 23.338], [6.392, 9.256, 24.919], [11.186, 6.62, 17.865], [3.577, 7.44, 21.679], [2.313, 9.147, 20.987], [1.143, 5.757, 24.912], [2.47, 2.139, 21.248], [7.417, 2.025, 21.308], [8.694, 0.491, 21.792], [3.805, 7.506, 23.807], [6.388, 5.757, 24.919], [0.47, 4.243, 21.682], [9.338, 5.871, 19.85], [9.052, 7.508, 23.82], [3.477, 5.926, 19.631], [7.638, 9.258, 23.334], [7.793, 5.982, 21.189], [4.922, 5.758, 23.519], [10.501, 4.01, 25.34], [7.535, 10.117, 17.101], [2.442, 7.51, 25.285], [6.309, 0.293, 21.023], [10.168, 5.76, 23.526], [2.21, 5.641, 21.169], [10.151, 7.817, 19.442], [3.638, 0.525, 21.668], [3.808, 4.008, 23.804], [1.272, 9.117, 19.047], [10.392, 2.708, 14.978], [2.395, 2.259, 23.321], [4.22, 2.232, 14.445], [2.442, 4.004, 25.278], [7.678, 9.273, 21.138], [3.81, 0.507, 23.804], [9.056, 4.009, 23.819], [10.502, 0.508, 25.338], [10.171, 2.26, 23.526], [1.147, 9.254, 24.911], [5.22, 9.579, 16.885], [9.059, 0.508, 23.816], [2.442, 0.504, 25.275], [8.972, 7.756, 17.594], [6.844, 8.169, 17.448], [2.392, 5.763, 23.325], [10.499, 7.505, 25.343], [7.644, 2.262, 23.332], [9.588, 8.99, 14.829], [1.37, 8.305, 15.701], [6.435, 4.206, 18.14], [8.41, 2.024, 19.628], [6.467, 5.777, 15.043], [8.326, 8.475, 12.605], [4.11, 5.055, 14.611], [6.273, 0.772, 15.948], [8.45, 3.115, 14.719], [8.181, 1.838, 16.325], [1.118, 7.405, 20.89], [10.576, 2.081, 18.537], [0.819, 10.243, 15.188], [10.195, 6.936, 16.028], [1.309, 4.556, 19.368], [6.441, 3.796, 15.748], [1.531, 5.653, 15.663], [3.427, 8.543, 17.19], [2.353, 5.215, 17.753], [6.481, 4.57, 13.04], [5.94, 1.807, 17.769], [8.563, 5.177, 15.079], [6.693, 8.57, 19.373], [7.407, 10.471, 14.219], [0.514, 2.873, 21.161], [5.804, 2.095, 12.172], [4.978, 0.899, 19.458], [2.591, 0.051, 16.802], [1.347, 0.484, 20.619], [2.726, 6.62, 14.125], [2.03, 2.816, 15.003], [3.825, 9.065, 19.651], [7.319, 7.956, 15.167], [4.463, 3.563, 13.005], [4.035, 7.652, 15.396], [8.378, 4.084, 18.171]]}, "run_times": ["melt and quench of 2 cells with the learned potential PET-MAD, 64 runs (180 atoms): 2,282 to 5,614 s each on 4 vCPUs (AMD EPYC, Intel Xeon).", "r²SCAN relaxation, 125 runs (180 atoms): 620 to 2,383 s each on 16 vCPUs (AMD EPYC, Intel Xeon).", "HSE06 single point, 4 runs (180 atoms): 995 to 1,113 s each on 16 vCPUs (AMD EPYC)."]}